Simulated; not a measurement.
{"formula": "Ca2RhSbO6", "space_group": "P2_1/c", "property": "effective masses", "method": {"name": "r²SCAN without spin–orbit coupling or phonons, as the bare bands' conductivity masses, averaged over each edge's carriers at 300 K", "program": "The DFT code and BoltzTraP2 26.3.1", "known_error": "We have no test on the edges of a gap that may lie between d levels, whose masses depend strongly on the functional."}, "notes": ["A carrier's mass is the harmonic mean over directions.", "The distance to the next band is the least at one k-point, among the states within 0.1 eV of the edge.", "Spin–orbit coupling on its heavy atoms can change the masses markedly.", "Coordinates of k are in the reciprocal axes of the conventional cell.", "The remaining notes are on the crystal's structure and ground state.", "In our tests on compounds of Rh, Ir, Pd, Pt or Au with oxygen or a halogen, the gap in r²SCAN was typically 30 to 50% narrower than HSE06's, which may itself be too wide."], "caution": "Some of these results are doubtful; see the notes after them.", "structure": {"cell": {"a": 5.426, "b": 5.597, "c": 9.377, "beta": 124.48}, "sites": [["Ca", "4e", 0.2317, 0.0582, 0.7482], ["Rh", "2a", 0, 0, 0], ["Sb", "2d", 0.5, 0, 0.5], ["O", "4e", 0.1517, 0.1952, 0.4496], ["O", "4e", 0.2524, 0.7076, 0.445], ["O", "4e", 0.3572, 0.0344, 0.2539]], "relaxed_in": "r²SCAN", "starting_structure": "a calculated one from the Alexandria database"}, "values": {"electron_mass_mₑ": 1.8, "electron_masses_by_direction_mₑ": {"along b": 1.5, "at 5° from the normal to the bc plane": 1.9, "at 5° from c": 2.2}, "electron_density_of_states_mass_mₑ": 3.9, "effective_density_of_conduction_states_at_300_K_per_cm3": 1.9e+20, "conduction_bottom_at": "Γ", "distance_to_the_next_conduction_band_eV": 0.0, "hole_mass_mₑ": 2.1, "hole_masses_by_direction_mₑ": {"at 9° from the normal to the bc plane": 1.9, "along b": 2.0, "at 9° from c": 2.3}, "hole_density_of_states_mass_mₑ": 4.3, "effective_density_of_valence_states_at_300_K_per_cm3": 2.2e+20, "valence_top_at": "zone-boundary point k = (0.5, 0.5, −0.5)", "distance_to_the_next_valence_band_eV": 0.0}, "ground_state": {"method": "r²SCAN", "program": "dft", "energy_above_hull_meV_per_atom": 26, "magnetic_order": "none"}, "notes_on_the_results": {"notes": ["The valence band comes within 0.02 eV of its top at Γ too.", "Two bands meet at the valence top.", "HSE06 puts a band edge in another valley, so the masses may differ from these.", "With spin–orbit coupling the conduction bottom is at the zone-boundary point k = (0.5, 0.5, −0.5), so the electrons' masses may differ from these.", "The gap of these bands, 1.26 eV, is well under HSE06's with spin–orbit coupling, 2.51, but HSE06 can overstate the gaps of such compounds, so either may be the nearer."]}, "run_times": {"this_property": ["r²SCAN single point with band energies, 5 runs (20 atoms, 36 k-points): from 9 s (bands at 74 k-points) to 23 s (bands at 320 k-points) on 16 vCPUs (AMD EPYC), summing to 85 s.", "BoltzTraP2, band interpolation and Boltzmann transport (20 atoms, 6 bands, 588 irreducible k-points): 7 s on 4 vCPUs (Intel Xeon).", "Together these used 23 vCPU-minutes."]}}